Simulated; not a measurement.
{"formula": "AgAuTe4", "space_group": "P2/c", "property": "relaxed structure and ground state", "method": {"name": "r²SCAN", "program": "dft", "spin_orbit_shift_from": {"band gap": "r²SCAN+SOC", "formation energy": "r²SCAN+SOC"}, "in_general": "The crystal is relaxed with density functional theory in a plane-wave PAW code, using r²SCAN, a meta-GGA functional, with spin. DFT starts from a learned potential's guess (PET-MAD or PET-OMat) where that lies near the starting structure, and from the starting structure too where the guess goes far. A few collinear magnetic orders are tried wherever a moment survives, and the relaxation keeps the starting symmetry unless such an order lowers it. All this is at 0 K, for perfectly ordered crystals, without zero-point energy, spin–orbit coupling, a Hubbard U or long-range dispersion forces."}, "values": {"volume_Å3_per_atom": 29.46, "density_g_per_cm3": 7.66, "formation_energy_eV_per_atom": -0.089, "cohesive_energy_eV_per_atom": 2.65, "band_gap_eV": 0.0, "formation_energy_with_spin_orbit_eV_per_atom": -0.088, "band_gap_with_spin_orbit_eV": 0.0, "magnetic_order": "none"}, "structure": {"cell": {"a": 9.002, "b": 4.615, "c": 10.25, "beta": 123.9}, "sites": [["Ag", "2e", 0, 0.025, 0.25], ["Au", "2b", 0.5, 0.5, 0], ["Te", "4g", 0.2063, 0.4622, 0.2062], ["Te", "4g", 0.3053, 0.1105, 0.0429]], "relaxed_in": "r²SCAN", "starting_structure": "a measured one from the Crystallography Open Database", "before_relaxation": {"space_group": "P2/c", "cell": {"a": 8.864, "b": 4.478, "c": 10.178, "beta": 124.44}, "sites": [["Ag", "2e", 0, 0.0182, 0.25], ["Au", "2b", 0.5, 0.5, 0], ["Te", "4g", 0.2014, 0.4722, 0.2011], ["Te", "4g", 0.3089, 0.0955, 0.0455]]}}, "measured": ["Measured at an unlisted temperature: a = 8.864 Å, b = 4.478 Å, c = 10.178 Å and β = 124.44° (TMPM. Tschermaks Mineralogische und Petrographische Mitteilungen 33, 203, 1984; COD 1509207). The relaxed volume is 6.1% larger. In the measured cell, the relaxed fractional coordinates put every atom within 0.08 Å of its measured place."], "notes_on_the_results": {"notes": ["Relaxed AgAuTe₄: space group P2/c, 12 atoms in the primitive cell, 29.46 Å³ per atom, 7.66 g/cm³", "Neighbours: Ag has 6 Te (2 at 2.78, 2 at 2.94 and 2 at 3.37 Å) [AgTe₆ octahedron, uneven bonds, angles 72 to 108°]. Au has 6 Te (2 at 2.68, 2 at 2.71 and 2 at 3.47 Å) [AuTe₄ square, angles 84 to 96°]. Te1 has 1 Au at 2.68 Å, 1 Te at 2.81 Å and 2 Ag at 2.94 and 3.37 Å. Te2 has 2 Au at 2.71 and 3.47 Å, 1 Ag at 2.78 Å and 1 Te at 2.81 Å.", "Formation energy: −0.089 eV per atom, from fcc Ag (space group Fm-3m), fcc Au (space group Fm-3m) and trigonal Te (space group P3_121).", "Magnetism: no moments. No lower state came from starting with parallel spins.", "Band gap (r²SCAN): none, as the valence and conduction bands overlap, by at least 0.12 eV. The density of states at the Fermi level, averaged over about 0.1 eV, is 0.02 per eV per atom.", "Band gap in r²SCAN, with spin–orbit coupling: none, as the valence and conduction bands overlap by at least 0.09 eV. Without it there is none, as they overlap by at least 0.12 eV. The two overlaps come from different k-points, so a change in them needn't all be the coupling's. The coupling hardly changes the density of states at the Fermi level.", "In r²SCAN the coupling raises the formation energy by 0.001 eV per atom, to −0.088."]}, "run_times": {"this_calculation": ["r²SCAN single point, 3 runs (12 atoms): from 11 s (100 k-points, light settings) to 17 s (128 k-points) on 4 vCPUs (AMD EPYC), summing to 43 s.", "r²SCAN single point, 3 runs (12 atoms): from 20 s to 29 s (both of those: 100 k-points, spin-polarised, light settings) on 16 vCPUs (Intel Xeon), summing to 76 s.", "r²SCAN relaxation (12 atoms, 112 k-points, 8 steps): 15 s on 16 vCPUs (AMD EPYC).", "r²SCAN single point with band energies, 3 runs (12 atoms, 140 k-points): from 10 s (bands at 29 k-points) to 24 s (bands at 202 k-points) on 16 vCPUs (AMD EPYC), summing to 45 s.", "r²SCAN single point with density of states (12 atoms, 60 k-points, 480-point k-mesh for the density of states): 16 s on 16 vCPUs (AMD EPYC).", "r²SCAN+SOC single point with density of states (12 atoms, 60 k-points, 480-point k-mesh for the density of states): 4.5 min on 16 vCPUs (AMD EPYC).", "r²SCAN+SOC single point with band energies (12 atoms, 60 k-points, bands at 15 k-points): 20 s on 16 vCPUs (AMD EPYC).", "Together these used 2.0 vCPU-hours."]}}